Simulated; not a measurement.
{"material": "amorphous SiO₂/largely crystalline HfO₂ with an oxide layer of Nd, at 3.6×10¹⁴ cations/cm²", "family": "thinner and thicker dipole layers between amorphous silica and largely crystalline hafnia", "design": {"dopant": "Nd", "codopant": null, "share": 50, "cations": 4}, "added_cations_1e14_per_cm2": {"Nd": 3.63}, "method": "Learned potentials made this structure. NEP89 quenched the two films, and PET-MAD relaxed them, and then, with every mass set to 25 u, melted the middle of the stack at 5000 K, held it at 3200 K for 4.5 ps, cooled it to 1400 K in 9 ps and then to 100 K, and relaxed it. r²SCAN in our DFT code at 500 eV (PAW, Γ point, dipole correction) then relaxed it for up to 12 steps, towards 0.12 eV/Å. Atoms tagged 0 stayed where the potentials put them, and those tagged 2 moved as one body. The undoped stacks' and crystalline oxides' values were calculated beforehand in our DFT code, with the same PAW files. A threshold shift is the vacuum step of a blank, which is the same stack with a layer of HfO₂, less this stack's. The learned potential is poor for open 4f shells, so it melted La in place of Nd, and only the DFT relaxation tells the two apart. There Nd is trivalent, with its 4f electrons held in the core, so their levels are left out of the gap. The blank's layer has as many cations as this one. What HSE06 adds to the blank is taken from a blank with eight. No cell was tested for whether bonds still join the silica to the hafnia.", "check_against_measurements": "At this dose the method failed its check. With La, Al and Y, mean shifts from the blank were 0.165 V off, where predicting no shift gives 0.166, though the three came out in the measured order. From the stack with no layer, which wasn't the check's zero, they were 0.05 V off. The measured values were interpolated or scaled from other doses, and the other elements and quantities are unchecked at this one. No measured shift was compared for Nd.", "limits": "There is no silicon channel, gate metal or fixed charge, and the layer was put at the interface by hand. The potentials have no explicit long-range electrostatics. PET-MAD's energies favour large dipoles more than r²SCAN's do, so it probably exaggerates differences between layers. The slab's free faces can set its gap. The melt's height is fixed by an assumed volume for each oxide, which the added thickness mostly repeats.", "note": "This is one small glass. Its step scatters from glass to glass by 0.6 to 1.2 V, depending on the layer, so only the mean of many is a prediction. A state's shares are as our DFT code divides it among the atoms, and another division would give other shares.", "caution": "Some of these results are doubtful; see the notes after them.", "zero_of_the_shifts": "The blank only adds HfO₂ to HfO₂, which should shift nothing, yet its vacuum step lies 0.21 ± 0.05 V from that of the stack with no layer, for an unknown cause. So the zero of these shifts is unsure by about that much, and those from the blank were mostly more negative than the measured ones.", "threshold_shift_of_all_cells_V": {"mean": -0.3, "standard_error": 0.073, "cells": 127, "mean_from_the_stack_with_no_layer": -0.086}, "r2SCAN": {"vacuum_step_hafnia_less_silica_eV": -0.385, "slab_gap_eV": 3.867, "highest_filled_state_shares": {"O": 0.96, "Si": 0.0, "Hf": 0.04, "Nd": 0.0}, "lowest_empty_state_shares": {"O": 0.52, "Si": 0.01, "Hf": 0.43, "Nd": 0.04}, "threshold_shift_V": -0.422, "largest_force_left_eV_per_angstrom": 0.096, "dopants": {"Nd": {"effective_coordination_number": 5.22, "oxygen_bond_angstrom": 2.395, "share_of_its_oxygens_on_Si": 0.53, "share_of_its_oxygens_on_Hf": 0.68}}, "Si_O_Si_bridges": 43, "oxygens_on_one_Si": 10, "O_O_bonds": 0}, "HSE06_on_that_structure": {"vacuum_step_hafnia_less_silica_eV": -0.464, "slab_gap_eV": 4.89}, "structure_from_the_learned_potentials": {"cell_angstrom": [10.5, 10.5, 28.0], "elements": "O Si Si O O Si Si O O Si O O Si O O O O O Si O O O O O O O O O Si O O Si O O O Si Si O O O Si O O O Si O O Si O O Si Si Si O Si O O O O Si O O Si Si Si O Si Si O O O O Hf Hf O Hf Hf O O O Hf Hf O O O O O O O O O O Hf O O O Hf Hf Hf O O O O O O Hf O Hf O O O O O O O O O Hf Hf Hf O O O Hf O O O Hf O O Hf Hf Hf O O Hf O O Hf O O Hf O Hf Nd Nd O O O O Nd O O Nd", "tags": "1000101111101001001100001010101011101111000010000101110001101010001001101211121122121222121222211212211122211212112222212111111212112122221111221111111111", "positions_angstrom": [[10.332, 0.138, 9.932], [2.773, 7.508, 6.109], [5.548, 6.995, 6.913], [3.584, 1.217, 7.854], [3.014, 0.788, 10.315], [3.217, 6.475, 8.619], [0.063, 4.943, 10.541], [2.918, 2.764, 12.1], [5.026, 9.935, 9.423], [5.787, 9.675, 13.418], [8.277, 2.392, 9.483], [2.497, 7.604, 7.708], [2.761, 1.185, 11.842], [8.548, 8.969, 5.951], [0.393, 4.509, 6.687], [9.701, 9.464, 12.333], [6.854, 7.806, 7.425], [10.115, 5.268, 9.05], [4.263, 0.87, 9.279], [5.182, 4.009, 12.816], [9.142, 8.653, 8.521], [6.147, 5.694, 6.151], [2.276, 0.732, 5.721], [8.913, 0.657, 7.488], [1.386, 4.062, 10.571], [10.33, 0.14, 5.344], [1.298, 0.557, 12.235], [8.212, 4.478, 7.395], [10.321, 0.208, 11.553], [4.796, 1.503, 5.571], [9.345, 4.111, 11.198], [2.027, 4.667, 6.641], [2.804, 6.746, 10.156], [9.477, 1.562, 11.855], [5.239, 2.094, 9.809], [0.05, 9.358, 8.942], [5.31, 3.716, 9.579], [3.766, 0.68, 12.994], [6.935, 8.101, 10.606], [2.129, 8.095, 12.378], [6.69, 4.342, 6.852], [7.545, 0.778, 5.228], [4.416, 7.71, 5.957], [2.776, 3.269, 6.231], [6.343, 9.573, 10.36], [5.593, 3.934, 7.994], [2.401, 5.958, 5.673], [9.656, 5.201, 7.503], [9.346, 6.672, 6.892], [7.326, 2.789, 12.063], [8.824, 0.057, 5.956], [2.812, 4.196, 11.341], [1.602, 7.45, 11.036], [0.867, 8.381, 9.923], [1.202, 10.078, 6.049], [2.55, 5.073, 8.129], [4.798, 6.534, 8.273], [0.294, 6.362, 11.338], [3.92, 4.277, 10.154], [6.364, 1.635, 5.984], [6.423, 4.53, 10.476], [6.475, 1.238, 7.567], [8.613, 2.663, 11.064], [3.366, 1.736, 6.338], [7.773, 1.135, 8.55], [0.888, 9.844, 7.639], [6.588, 4.263, 12.085], [8.456, 7.984, 7.217], [6.737, 3.186, 5.74], [2.804, 5.327, 12.452], [7.478, 0.024, 9.684], [1.851, 8.677, 5.455], [3.324, 2.565, 17.015], [4.498, 2.218, 22.347], [5.434, 8.952, 16.491], [5.005, 2.272, 13.876], [1.912, 7.751, 19.065], [2.747, 1.07, 22.771], [8.05, 9.773, 16.542], [6.199, 9.996, 19.048], [2.745, 10.136, 21.243], [6.25, 10.134, 21.242], [8.896, 6.852, 15.126], [4.498, 3.471, 20.765], [0.529, 7.844, 17.723], [6.25, 8.762, 22.712], [9.748, 8.76, 22.723], [8.009, 8.723, 20.76], [3.702, 7.687, 18.009], [2.746, 6.322, 22.772], [6.165, 5.266, 19.119], [4.498, 0.747, 20.956], [9.745, 4.881, 21.248], [7.997, 5.999, 20.952], [6.249, 1.069, 22.77], [2.626, 0.054, 16.651], [7.027, 8.033, 15.81], [4.497, 7.469, 22.344], [7.632, 4.774, 15.063], [0.99, 8.723, 20.76], [8.0, 3.473, 20.763], [0.691, 5.11, 16.428], [9.281, 3.493, 15.23], [4.505, 8.754, 13.791], [0.997, 0.75, 20.954], [2.744, 4.882, 21.25], [4.496, 5.996, 20.957], [10.027, 3.67, 17.204], [7.844, 7.557, 17.869], [6.249, 3.511, 22.718], [2.573, 9.734, 19.094], [8.0, 0.75, 20.951], [9.852, 10.139, 18.982], [1.827, 7.527, 15.042], [0.996, 3.472, 20.768], [2.743, 8.762, 22.711], [6.248, 6.321, 22.77], [8.0, 2.217, 22.345], [6.248, 4.883, 21.247], [8.014, 5.762, 18.694], [4.499, 8.721, 20.76], [6.089, 0.558, 14.251], [6.587, 3.084, 14.932], [8.019, 9.491, 18.491], [7.081, 8.696, 13.853], [4.599, 1.375, 17.813], [1.348, 2.419, 17.517], [7.999, 7.469, 22.343], [0.171, 10.5, 15.608], [9.743, 3.509, 22.721], [0.632, 0.468, 17.462], [4.337, 9.899, 17.894], [0.994, 7.47, 22.344], [9.747, 4.854, 19.023], [9.744, 6.317, 22.772], [9.748, 10.131, 21.245], [9.747, 1.066, 22.772], [0.995, 5.998, 20.956], [4.341, 5.834, 18.413], [9.43, 1.723, 17.254], [5.99, 10.109, 11.862], [0.241, 6.905, 15.993], [2.747, 3.512, 22.723], [0.997, 2.216, 22.35], [8.456, 7.555, 12.18], [8.504, 1.214, 15.154], [6.196, 6.212, 15.528], [3.55, 2.502, 15.086], [2.588, 5.75, 19.229], [3.951, 4.444, 17.148], [2.175, 9.815, 14.407], [8.115, 4.696, 17.067], [7.441, 5.343, 12.951], [3.69, 6.592, 13.985]]}, "structure_after_r2SCAN": {"cell_angstrom": [10.5, 10.5, 28.0], "elements": "O Si Si O O Si Si O O Si O O Si O O O O O Si O O O O O O O O O Si O O Si O O O Si Si O O O Si O O O Si O O Si O O Si Si Si O Si O O O O Si O O Si Si Si O Si Si O O O O Hf Hf O Hf Hf O O O Hf Hf O O O O O O O O O O Hf O O O Hf Hf Hf O O O O O O Hf O Hf O O O O O O O O O Hf Hf Hf O O O Hf O O O Hf O O Hf Hf Hf O O Hf O O Hf O O Hf O Hf Nd Nd O O O O Nd O O Nd", "tags": "1000101111101001001100001010101011101111000010000101110001101010001001101211121122121222121222211212211122211212112222212111111212112122221111221111111111", "positions_angstrom": [[10.301, 0.137, 9.918], [2.773, 7.508, 6.109], [5.548, 6.995, 6.913], [3.584, 1.217, 7.854], [3.008, 0.643, 10.285], [3.217, 6.475, 8.619], [0.052, 4.892, 10.54], [3.039, 2.664, 12.0], [5.047, 9.885, 9.27], [5.58, 9.724, 13.258], [8.266, 2.389, 9.474], [2.497, 7.604, 7.708], [2.701, 1.09, 11.783], [8.548, 8.969, 5.951], [0.393, 4.509, 6.687], [9.755, 9.376, 12.32], [6.854, 7.806, 7.425], [10.115, 5.268, 9.05], [4.26, 0.81, 9.256], [5.097, 4.077, 12.695], [9.142, 8.653, 8.521], [6.147, 5.694, 6.151], [2.276, 0.732, 5.721], [8.913, 0.657, 7.488], [1.364, 3.978, 10.566], [10.33, 0.14, 5.344], [1.187, 0.625, 12.167], [8.212, 4.478, 7.395], [10.226, 0.168, 11.534], [4.796, 1.503, 5.571], [9.358, 4.032, 11.208], [2.027, 4.667, 6.641], [2.784, 6.73, 10.152], [9.285, 1.446, 11.877], [5.188, 2.065, 9.804], [0.05, 9.358, 8.942], [5.259, 3.683, 9.547], [3.575, 0.537, 13.01], [6.921, 8.125, 10.659], [2.071, 8.101, 12.333], [6.69, 4.342, 6.852], [7.545, 0.778, 5.228], [4.416, 7.71, 5.957], [2.776, 3.269, 6.231], [6.31, 9.557, 10.302], [5.593, 3.934, 7.994], [2.401, 5.958, 5.673], [9.656, 5.201, 7.503], [9.346, 6.672, 6.892], [7.237, 2.805, 12.015], [8.824, 0.057, 5.956], [2.8, 4.151, 11.321], [1.556, 7.417, 11.009], [0.862, 8.361, 9.889], [1.202, 10.078, 6.049], [2.55, 5.073, 8.129], [4.798, 6.534, 8.273], [0.272, 6.322, 11.322], [3.884, 4.275, 10.116], [6.364, 1.635, 5.984], [6.397, 4.515, 10.371], [6.475, 1.238, 7.567], [8.55, 2.634, 11.069], [3.366, 1.736, 6.338], [7.773, 1.135, 8.55], [0.888, 9.844, 7.639], [6.505, 4.284, 11.972], [8.456, 7.984, 7.217], [6.737, 3.186, 5.74], [2.702, 5.25, 12.445], [7.465, 0.022, 9.676], [1.851, 8.677, 5.455], [2.964, 2.552, 16.778], [4.018, 2.209, 22.069], [5.05, 8.934, 16.325], [4.772, 2.296, 13.698], [1.442, 7.734, 18.826], [2.267, 1.061, 22.493], [7.637, 9.832, 16.307], [5.747, 9.988, 18.809], [2.265, 10.126, 20.966], [5.77, 10.125, 20.964], [8.641, 6.876, 14.828], [4.018, 3.462, 20.487], [0.084, 7.812, 17.466], [5.77, 8.752, 22.434], [9.268, 8.751, 22.445], [7.529, 8.714, 20.483], [3.242, 7.688, 17.785], [2.266, 6.313, 22.494], [5.733, 5.295, 18.842], [4.018, 0.737, 20.678], [9.265, 4.871, 20.97], [7.517, 5.99, 20.674], [5.769, 1.06, 22.492], [2.315, 0.099, 16.367], [6.632, 8.079, 15.594], [4.017, 7.46, 22.066], [7.346, 4.739, 14.874], [0.51, 8.714, 20.483], [7.52, 3.464, 20.486], [0.365, 5.074, 16.241], [8.982, 3.482, 15.045], [4.416, 8.682, 13.685], [0.517, 0.741, 20.677], [2.264, 4.873, 20.972], [4.016, 5.987, 20.68], [9.679, 3.653, 17.026], [7.428, 7.58, 17.587], [5.769, 3.502, 22.44], [2.056, 9.761, 18.786], [7.52, 0.74, 20.674], [9.416, 10.118, 18.73], [1.611, 7.495, 14.92], [0.517, 3.462, 20.49], [2.264, 8.753, 22.434], [5.768, 6.312, 22.493], [7.52, 2.207, 22.068], [5.768, 4.874, 20.969], [7.579, 5.797, 18.441], [4.019, 8.712, 20.483], [5.899, 0.601, 14.098], [6.317, 3.062, 14.812], [7.579, 9.522, 18.239], [6.94, 8.81, 13.667], [4.212, 1.387, 17.635], [0.991, 2.4, 17.29], [7.519, 7.46, 22.065], [-0.152, 10.49, 15.371], [9.263, 3.5, 22.444], [0.285, 0.446, 17.241], [3.91, 9.911, 17.68], [0.514, 7.461, 22.067], [9.308, 4.876, 18.791], [9.264, 6.308, 22.495], [9.268, 10.122, 20.968], [9.268, 1.056, 22.495], [0.515, 5.988, 20.679], [3.881, 5.843, 18.206], [9.086, 1.708, 17.061], [5.759, 10.181, 11.707], [-0.04, 6.852, 15.744], [2.268, 3.502, 22.445], [0.517, 2.207, 22.072], [8.363, 7.546, 12.309], [8.195, 1.207, 14.97], [5.845, 6.24, 15.19], [3.314, 2.578, 14.871], [2.105, 5.732, 18.959], [3.548, 4.465, 16.915], [1.84, 9.728, 14.217], [7.752, 4.714, 16.841], [7.38, 5.361, 12.793], [3.554, 6.597, 13.97]]}, "notes_on_the_results": {"known_limit": "Where our DFT code holds a lanthanide's 4f shell in the core, it uses pslibrary's PAW files with an added f projector. That projector was set by agreement with VASP, so a repeat in VASP isn't wholly independent. "}, "run_times": ["melt and quench of 2 cells with the learned potential PET-MAD, 64 runs (154 atoms): 2,499 to 5,071 s each on 4 vCPUs (AMD EPYC, Intel Xeon).", "r²SCAN relaxation in our DFT code, 127 runs (154 atoms): 107 to 627 s each on 16 vCPUs (AMD EPYC, Intel Xeon).", "HSE06 single point in our DFT code, 4 runs (154 atoms): 523 to 857 s each on 16 vCPUs (AMD EPYC, Intel Xeon)."]}